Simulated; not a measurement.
{"material": "amorphous SiO₂/largely crystalline HfO₂ with an oxide layer of 75% Sn and 25% Nd", "family": "dipole layers between amorphous silica and largely crystalline hafnia", "design": {"dopant": "Sn", "codopant": "Nd", "share": 25}, "added_cations_1e14_per_cm2": {"Nd": 1.81, "Sn": 5.44}, "method": "Learned potentials made this structure. NEP89 quenched the two films, and PET-MAD relaxed them, and then, with every mass set to 25 u, melted the middle of the stack at 5000 K, held it at 3200 K for 4.5 ps, cooled it to 1400 K in 9 ps and then to 100 K, and relaxed it. r²SCAN in our DFT code at 500 eV (PAW, Γ point, dipole correction) then relaxed it for up to 12 steps, towards 0.12 eV/Å. Atoms tagged 0 stayed where the potentials put them, and those tagged 2 moved as one body. The undoped stacks' and crystalline oxides' values were calculated beforehand in our DFT code, with the same PAW files. A threshold shift is the vacuum step of a blank, which is the same stack with a layer of HfO₂, less this stack's. The learned potential is poor for open 4f shells, so it melted La in place of Nd, and only the DFT relaxation tells the two apart. There Nd is trivalent, with its 4f electrons held in the core, so their levels are left out of the gap.", "check_against_measurements": "This method missed its check: for six elements, differences between mean shifts were 0.32 V off, where 0.25 was allowed and predicting no change gives 0.44. That supports a large change's direction, and not its size. The other quantities are unchecked. No measured shift was compared for Nd. No measured shift was compared for Sn.", "limits": "There is no silicon channel, gate metal or fixed charge, and the layer was put at the interface by hand. The potentials have no explicit long-range electrostatics. PET-MAD's energies favour large dipoles more than r²SCAN's do, so it probably exaggerates differences between layers. The slab's free faces can set its gap. The melt's height is fixed by an assumed volume for each oxide, which the added thickness mostly repeats.", "note": "This is one small glass. Its step scatters from glass to glass by 0.6 to 1.2 V, depending on the layer, so only the mean of many is a prediction. A state's shares are as our DFT code divides it among the atoms, and another division would give other shares.", "caution": "Some of these results are doubtful; see the notes after them.", "zero_of_the_shifts": "The blank only adds HfO₂ to HfO₂, which should shift nothing, yet its vacuum step lies 0.26 ± 0.05 V from that of the stack with no layer, for an unknown cause. So the zero of these shifts is unsure by about that much, and those from the blank were mostly more negative than the measured ones. This layer's mean shift is negative from the blank and positive from the stack with no layer, so the calculation doesn't show which way it moves a threshold.", "threshold_shift_of_all_cells_V": {"mean": -0.174, "standard_error": 0.07, "cells": 122, "mean_from_the_stack_with_no_layer": 0.072}, "r2SCAN": {"vacuum_step_hafnia_less_silica_eV": -1.37, "slab_gap_eV": 2.931, "highest_filled_state_shares": {"Si": 0.0, "O": 0.95, "Hf": 0.04, "Nd": 0.01, "Sn": 0.01}, "lowest_empty_state_shares": {"Si": 0.02, "O": 0.6, "Hf": 0.04, "Nd": 0.02, "Sn": 0.33}, "threshold_shift_V": -0.713, "largest_force_left_eV_per_angstrom": 0.099, "dopants": {"Nd": {"effective_coordination_number": 5.76, "oxygen_bond_angstrom": 2.481, "share_of_its_oxygens_on_Si": 0.46, "share_of_its_oxygens_on_Hf": 0.31}, "Sn": {"effective_coordination_number": 4.67, "oxygen_bond_angstrom": 2.014, "share_of_its_oxygens_on_Si": 0.46, "share_of_its_oxygens_on_Hf": 0.42}}, "Si_O_Si_bridges": 42, "oxygens_on_one_Si": 12, "O_O_bonds": 0}, "structure_from_the_learned_potentials": {"cell_angstrom": [10.5, 10.5, 29.0], "elements": "Si Si Si O O Si O Si O O O O O Si O Si O Si O O O Si O O Si O O O O O Si Si Si O Si Si O Si O O O O Si O Si O O O O O Si Si O O O Si Si O O O Si O O Si O O O O O O O O Hf O O O Hf O O O O O O O O O O O Hf Hf O O O O Hf O Hf Hf Hf Hf Hf O O O O Hf O Hf O Hf Hf O O O O Hf O O Hf O Hf Hf Hf O O Hf Hf O Hf Hf O O O O Hf O O O O O O O O O O Nd O O Sn O O Sn O Nd Sn O Sn O O O Sn O O O O Sn O", "tags": "10000010011110101010001000001111110011000001101000111111111011110110100012221221221222211111122111212121121212221121112221122111221221211122122111111111111111111111111", "positions_angstrom": [[4.015, 6.582, 11.756], [4.351, 6.326, 8.656], [2.448, 8.462, 7.808], [2.838, 4.144, 5.968], [7.627, 9.33, 5.11], [5.653, 1.527, 7.557], [5.188, 0.713, 8.86], [7.677, 0.293, 5.804], [6.146, 0.677, 6.238], [9.824, 3.544, 13.195], [3.204, 7.87, 12.305], [3.819, 6.364, 10.17], [7.827, 6.879, 17.679], [7.079, 5.138, 5.91], [8.016, 9.65, 11.153], [1.261, 4.443, 6.217], [3.192, 3.331, 14.131], [0.442, 7.311, 6.158], [4.138, 9.787, 10.833], [1.574, 8.473, 6.424], [0.241, 3.421, 5.416], [9.214, 2.897, 5.733], [10.0, 3.641, 10.34], [8.537, 1.519, 5.073], [8.112, 7.9, 5.74], [5.745, 7.101, 8.498], [7.882, 7.853, 7.361], [10.353, 6.924, 7.609], [2.097, 3.763, 10.041], [8.137, 7.411, 12.432], [0.255, 7.32, 9.177], [8.971, 0.506, 10.922], [8.394, 7.982, 10.94], [0.604, 5.93, 9.9], [7.291, 6.694, 8.35], [4.309, 4.074, 6.646], [10.241, 8.344, 14.061], [0.804, 7.866, 15.167], [3.362, 9.729, 8.156], [4.557, 2.524, 6.958], [8.149, 4.062, 5.348], [8.451, 0.153, 7.222], [8.473, 1.536, 8.09], [9.826, 8.144, 10.212], [3.837, 0.086, 9.455], [7.405, 5.312, 7.502], [1.479, 8.359, 9.087], [3.285, 7.091, 7.722], [7.002, 2.208, 8.16], [9.685, 7.836, 5.306], [3.583, 9.444, 12.337], [9.105, 3.418, 11.753], [7.773, 6.887, 9.875], [3.455, 5.287, 12.544], [8.468, 1.853, 11.69], [0.967, 0.723, 12.632], [2.591, 2.482, 10.861], [9.179, 0.978, 9.42], [1.43, 2.093, 11.921], [4.376, 4.826, 8.081], [4.135, 3.845, 12.929], [5.57, 6.774, 12.083], [3.968, 2.832, 11.653], [0.716, 4.376, 9.478], [0.984, 4.418, 7.837], [2.794, 1.263, 9.816], [1.439, 6.398, 15.083], [9.368, 2.627, 7.33], [6.796, 8.983, 15.373], [7.318, 6.586, 5.175], [1.026, 5.926, 5.58], [5.529, 4.662, 5.72], [1.48, 9.986, 19.92], [3.844, 6.403, 22.104], [6.331, 1.156, 23.863], [3.844, 9.902, 22.106], [6.639, 2.888, 19.733], [6.374, 6.403, 21.906], [1.126, 6.399, 21.927], [7.783, 4.727, 19.486], [6.33, 4.654, 23.861], [3.532, 1.149, 23.924], [2.787, 2.895, 18.24], [8.771, 8.15, 23.927], [1.086, 4.649, 23.883], [6.331, 8.159, 23.856], [9.101, 2.896, 22.112], [0.097, 9.934, 18.465], [6.682, 9.872, 19.774], [3.967, 8.106, 18.532], [5.353, 6.43, 18.144], [7.79, 8.076, 19.983], [2.524, 4.654, 20.027], [6.373, 9.91, 21.902], [2.383, 6.4, 23.507], [10.428, 2.901, 18.419], [1.263, 6.323, 19.792], [9.238, 4.457, 18.049], [10.218, 1.147, 22.407], [9.217, 1.132, 18.625], [7.624, 9.901, 23.491], [6.791, 5.857, 14.944], [1.128, 9.901, 21.926], [5.24, 1.266, 20.151], [2.59, 1.138, 19.994], [2.383, 2.898, 23.506], [8.095, 9.878, 18.242], [10.216, 4.647, 22.409], [5.172, 9.865, 18.42], [7.624, 6.4, 23.494], [2.383, 9.9, 23.507], [9.1, 9.898, 22.11], [2.522, 8.28, 19.937], [5.326, 2.988, 18.159], [6.376, 2.899, 21.904], [1.384, 2.945, 19.83], [5.282, 4.685, 20.187], [2.738, 6.428, 18.289], [7.624, 2.897, 23.493], [3.531, 8.15, 23.923], [4.962, 4.652, 22.387], [3.9, 4.662, 18.481], [6.643, 6.406, 19.765], [1.128, 2.894, 21.925], [3.846, 2.901, 22.108], [9.324, 8.153, 18.487], [4.049, 1.242, 18.434], [10.039, 1.012, 16.537], [4.961, 8.154, 22.385], [4.963, 1.152, 22.387], [3.946, 4.747, 16.427], [1.087, 8.151, 23.884], [8.77, 4.647, 23.925], [0.04, 4.636, 20.314], [10.217, 8.15, 22.409], [7.963, 1.657, 14.829], [7.758, 1.124, 20.102], [0.002, 1.161, 20.294], [1.087, 1.152, 23.884], [8.773, 1.146, 23.925], [4.745, 1.062, 16.281], [9.101, 6.399, 22.114], [3.53, 4.651, 23.922], [5.214, 8.039, 20.206], [4.522, 8.098, 16.393], [6.431, 3.132, 15.819], [2.001, 9.052, 15.307], [2.64, 10.122, 17.875], [9.778, 2.602, 15.014], [7.923, 4.525, 11.704], [5.682, 4.024, 13.406], [6.391, 7.191, 16.33], [7.883, 2.602, 18.079], [8.59, 9.801, 13.955], [2.307, 4.628, 15.356], [10.294, 6.233, 18.328], [1.009, 10.185, 16.613], [10.315, 0.017, 11.698], [0.834, 3.509, 15.873], [10.463, 8.308, 16.579], [6.961, 5.706, 12.931], [0.233, 0.91, 14.063], [8.691, 4.075, 16.156], [10.48, 8.084, 20.224], [4.702, 9.794, 13.471], [4.904, 9.814, 15.43], [2.249, 10.268, 12.679]]}, "structure_after_r2SCAN": {"cell_angstrom": [10.5, 10.5, 29.0], "elements": "Si Si Si O O Si O Si O O O O O Si O Si O Si O O O Si O O Si O O O O O Si Si Si O Si Si O Si O O O O Si O Si O O O O O Si Si O O O Si Si O O O Si O O Si O O O O O O O O Hf O O O Hf O O O O O O O O O O O Hf Hf O O O O Hf O Hf Hf Hf Hf Hf O O O O Hf O Hf O Hf Hf O O O O Hf O O Hf O Hf Hf Hf O O Hf Hf O Hf Hf O O O O Hf O O O O O O O O O O Nd O O Sn O O Sn O Nd Sn O Sn O O O Sn O O O O Sn O", "tags": "10000010011110101010001000001111110011000001101000111111111011110110100012221221221222211111122111212121121212221121112221122111221221211122122111111111111111111111111", "positions_angstrom": [[4.155, 6.467, 11.742], [4.351, 6.326, 8.656], [2.448, 8.462, 7.808], [2.838, 4.144, 5.968], [7.627, 9.33, 5.11], [5.653, 1.527, 7.557], [5.265, 0.658, 8.838], [7.677, 0.293, 5.804], [6.146, 0.677, 6.238], [10.032, 3.461, 13.039], [3.408, 7.764, 12.339], [3.832, 6.298, 10.176], [8.274, 6.777, 17.321], [7.079, 5.138, 5.91], [8.12, 9.626, 11.189], [1.261, 4.443, 6.217], [3.458, 3.084, 13.982], [0.442, 7.311, 6.158], [4.302, 9.623, 10.712], [1.574, 8.473, 6.424], [0.241, 3.421, 5.416], [9.214, 2.897, 5.733], [10.143, 3.513, 10.236], [8.537, 1.519, 5.073], [8.112, 7.9, 5.74], [5.745, 7.101, 8.498], [7.882, 7.853, 7.361], [10.353, 6.924, 7.609], [2.228, 3.762, 9.971], [8.26, 7.366, 12.406], [0.291, 7.279, 9.171], [9.048, 0.483, 10.878], [8.45, 7.958, 10.919], [0.638, 5.893, 9.907], [7.291, 6.694, 8.35], [4.309, 4.074, 6.646], [10.658, 8.24, 13.632], [1.182, 7.776, 14.766], [3.362, 9.729, 8.156], [4.557, 2.524, 6.958], [8.149, 4.062, 5.348], [8.451, 0.153, 7.222], [8.473, 1.536, 8.09], [9.861, 8.119, 10.18], [3.927, 0.023, 9.429], [7.405, 5.312, 7.502], [1.507, 8.326, 9.096], [3.285, 7.091, 7.722], [7.002, 2.208, 8.16], [9.685, 7.836, 5.306], [3.775, 9.334, 12.231], [9.26, 3.344, 11.637], [7.787, 6.887, 9.868], [3.68, 5.155, 12.577], [8.546, 1.827, 11.626], [1.185, 0.652, 12.446], [2.752, 2.473, 10.758], [9.214, 0.938, 9.375], [1.635, 2.074, 11.854], [4.376, 4.826, 8.081], [4.39, 3.677, 12.81], [5.734, 6.633, 11.943], [4.182, 2.798, 11.455], [0.816, 4.351, 9.457], [0.984, 4.418, 7.837], [2.893, 1.206, 9.774], [1.808, 6.303, 14.754], [9.368, 2.627, 7.33], [7.168, 8.838, 15.102], [7.318, 6.586, 5.175], [1.026, 5.926, 5.58], [5.529, 4.662, 5.72], [1.96, 9.852, 19.553], [4.358, 6.253, 21.734], [6.845, 1.007, 23.494], [4.358, 9.752, 21.736], [7.12, 2.756, 19.367], [6.887, 6.253, 21.537], [1.64, 6.249, 21.558], [8.276, 4.602, 19.115], [6.844, 4.504, 23.491], [4.046, 0.999, 23.554], [3.245, 2.755, 17.866], [9.285, 8.001, 23.557], [1.6, 4.5, 23.514], [6.845, 8.009, 23.487], [9.614, 2.746, 21.742], [0.564, 9.768, 18.112], [7.155, 9.732, 19.402], [4.419, 7.962, 18.201], [5.814, 6.281, 17.8], [8.283, 7.935, 19.638], [3.012, 4.504, 19.67], [6.887, 9.76, 21.533], [2.897, 6.25, 23.137], [10.881, 2.766, 18.112], [1.728, 6.177, 19.431], [9.713, 4.316, 17.666], [10.732, 0.998, 22.037], [9.681, 0.99, 18.317], [8.138, 9.751, 23.122], [7.069, 5.65, 14.75], [1.642, 9.751, 21.556], [5.732, 1.119, 19.753], [3.087, 0.991, 19.625], [2.896, 2.748, 23.137], [8.556, 9.742, 17.893], [10.729, 4.498, 22.04], [5.642, 9.709, 18.021], [8.138, 6.251, 23.124], [2.896, 9.75, 23.138], [9.614, 9.749, 21.74], [3.015, 8.163, 19.598], [5.794, 2.877, 17.778], [6.889, 2.749, 21.534], [1.871, 2.801, 19.467], [5.776, 4.536, 19.824], [3.195, 6.294, 17.956], [8.137, 2.747, 23.123], [4.045, 8.0, 23.553], [5.476, 4.502, 22.018], [4.365, 4.519, 18.127], [7.14, 6.267, 19.414], [1.642, 2.744, 21.555], [4.36, 2.751, 21.738], [9.79, 8.006, 18.13], [4.517, 1.118, 18.061], [10.478, 0.921, 16.294], [5.475, 8.004, 22.016], [5.477, 1.002, 22.017], [4.327, 4.651, 16.085], [1.601, 8.002, 23.514], [9.284, 4.497, 23.555], [0.536, 4.504, 19.948], [10.73, 8.0, 22.039], [8.319, 1.444, 14.623], [8.233, 0.973, 19.784], [0.509, 1.0, 19.938], [1.601, 1.002, 23.514], [9.287, 0.997, 23.556], [5.215, 0.97, 15.961], [9.615, 6.25, 21.745], [4.044, 4.502, 23.552], [5.71, 7.899, 19.836], [4.894, 7.937, 16.058], [6.788, 2.955, 15.504], [2.393, 8.946, 14.952], [3.092, 10.005, 17.479], [10.09, 2.48, 14.805], [8.132, 4.494, 11.528], [5.948, 3.841, 13.233], [6.768, 7.05, 16.058], [8.357, 2.445, 17.761], [8.962, 9.665, 13.809], [2.641, 4.537, 15.088], [10.763, 6.104, 17.952], [1.421, 10.065, 16.26], [10.44, 0.031, 11.577], [1.061, 3.582, 15.659], [10.805, 8.248, 16.16], [7.157, 5.608, 12.771], [0.546, 0.79, 13.918], [8.967, 3.938, 15.842], [10.972, 7.933, 19.856], [4.918, 9.781, 13.289], [5.296, 9.685, 15.202], [2.426, 10.167, 12.412]]}, "notes_on_the_results": {"known_limit": "Where our DFT code holds a lanthanide's 4f shell in the core, it uses pslibrary's PAW files with an added f projector. That projector was set by agreement with VASP, so a repeat in VASP isn't wholly independent. "}, "run_times": ["melt and quench of 2 cells with the learned potential PET-MAD, 64 runs (167 atoms): 2,183 to 5,127 s each on 4 vCPUs (AMD EPYC, Intel Xeon).", "r²SCAN relaxation in our DFT code, 128 runs (167 atoms): 126 to 1,354 s each on 16 vCPUs (AMD EPYC, Intel Xeon).", "HSE06 single point in our DFT code, 3 runs (167 atoms): 932 to 1,155 s each on 16 vCPUs (Intel Xeon)."]}